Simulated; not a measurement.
{"formula": "CrTa2Se6", "space_group": "C2/m", "property": "band gap", "method": {"name": "HSE06, without phonons or spin–orbit coupling", "program": "dft", "known_error": "In our tests HSE06 left no gap in two magnets that are measured to have one of about 1 eV or more."}, "notes": ["The calculation keeps the crystal's symmetry, so it could miss a gap that needs orbitals or charges to order, or atoms to pair.", "The remaining notes are on the crystal's structure and ground state.", "Without a U, r²SCAN+rVV10 can turn an insulating sulfide or selenide with moments into a metal, as r²SCAN did GaV₄S₈ in our tests, though most such metals had no gap in HSE06 either.", "r²SCAN+rVV10 can give a metal moments that are too large, or that the real one lacks, and can choose the wrong order."], "caution": "The crystal's structure or ground state is in some doubt; see the notes after the results.", "values": {"band_gap_eV": 0.0}, "structure": {"cell": {"a": 16.171, "b": 3.521, "c": 7.575, "beta": 108.74}, "sites": [["Cr", "2a", 0, 0, 0], ["Ta", "4i", 0.341, 0, 0.6736], ["Se", "4i", 0.1646, 0, 0.082], ["Se", "4i", 0.1677, 0, 0.5831], ["Se", "4i", 0.4962, 0, 0.2376]], "relaxed_in": "r²SCAN+rVV10", "starting_structure": "a calculated one from the Alexandria database"}, "ground_state": {"method": "r²SCAN+rVV10", "program": "dft", "energy_above_hull_meV_per_atom": 10, "band_gap_eV": 0.0, "band_gap_with_spin_orbit_eV": 0.0, "magnetic_order": "ferromagnetic", "kind_of_order_is_decided_in_this_method": false}, "notes_on_the_results": {"notes": ["Neither spin has a gap at the Fermi level in HSE06.", "The remaining notes are on the crystal's structure and ground state.", "The magnetic order is undecided, since the lowest states are too close to rank with confidence."]}, "run_times": {"this_property": ["HSE06 single point with band energies, 2 runs (9 atoms, 80 k-points, bands at 13 k-points, spin-polarised): 66 to 67 s each on 16 vCPUs (AMD EPYC).", "PBEsol+U single point, 6 runs (9 atoms, 15 k-points, spin-polarised): 7 to 10 s each on 4 vCPUs (AMD EPYC), summing to 49 s.", "PBEsol+U search for the lowest filling of the orbitals (9 atoms, 15 k-points, spin-polarised, light settings): 2.1 min on 4 vCPUs (AMD EPYC).", "Together these used 47 vCPU-minutes."]}}